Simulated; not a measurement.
{"formula": "SiC", "space_group": "F-43m", "property": "point defect", "of": {"defect": "S on C's site"}, "method": {"name": "HSE06 supercell at one k-point, with the atoms relaxed from where r²SCAN left them after a search in PBEsol, and corrected for its size, with r²SCAN's changes of energy in a larger supercell of 144 atoms", "program": "VASP 6.6.1, with our DFT code for the band gap and the permittivities, and pydefect 0.10.1 for the correction", "known_error": "This sort of defect wasn't checked systematically, but donors' levels deeper than 0.1 eV were 0.3 eV from measured ones on average, and anion vacancies' 0.5 eV; those tests had no larger supercell and no relaxation in the hybrid. This method failed a later check on impurities of many sorts, though it would have passed without the cases in Ge. It missed 11 of 52 measured levels, and we allowed at most a fifth. With each missed one put at a band edge, it was off by 17% of the gap on average, and a guess of mid-gap by 24%. That leaves out 54 more, which it hadn't settled or hadn't been run for. Of the 33 in hosts other than Ge it missed 2, and was off by 9%, against that guess's 24%."}, "notes": ["Charges from +2 to 0 were calculated, in a supercell of 72 atoms whose images lie 9.7 Å apart. There, at one mean-value k-point, away from Γ, VASP relaxed nine defect structures with PBEsol, and then, with r²SCAN, the best at each charge that the defect held. A relaxation stops, often at its first step in the second functional, once it is predicted to gain under 4 meV more in the first or 8 meV in the second, and that gain is counted. One that runs out of steps may have up to 50 meV left. The size correction (after Kumagai and Oba) uses a static permittivity of 9.8.", "Only the nearest neighbours are listed, so longer bonds may be left out.", "The remaining notes are on the crystal's structure and ground state.", "The gap in r²SCAN is typically 20 to 30% too narrow, by our tests."], "caution": "Some of these results are doubtful; see the notes after them.", "values": {"host_band_gap_eV": 2.23, "stable_charges": [2, 1, 0], "further_charges_may_be_stable": true, "transition_levels": [{"charges": "+2/+1", "above_valence_band_eV": null, "below_conduction_band_eV": null}, {"charges": "+1/0", "above_valence_band_eV": null, "below_conduction_band_eV": null}]}, "structure": {"cell": {"a": 4.356}, "sites": [["Si", "4a", 0, 0, 0], ["C", "4c", 0.25, 0.25, 0.25]], "relaxed_in": "r²SCAN", "starting_structure": "a measured one from the Crystallography Open Database"}, "ground_state": {"method": "r²SCAN", "program": "our DFT code", "energy_above_hull_meV_per_atom": 0, "magnetic_order": "none"}, "notes_on_the_results": {"notes": ["VASP then relaxed the perfect cell and three of the defect's structures in HSE06, on the same lattice. The perfect cell's atoms hardly moved. The valence-band top is the perfect cell's highest level, moved by r²SCAN's step from its k-point to the true top, and the gap of 2.2 eV is HSE06's by our DFT code.", "A carrier is widely spread in the hybrid. In so small a cell its exchange with itself and the size correction then make its level too deep, so that isn't settled.", "With r²SCAN, VASP also relaxed the states that are stable or nearly so in a larger supercell, of 144 atoms whose images lie 12.7 Å apart, and corrected them likewise. That changed their energies by −0.05 eV at +2, −0.03 eV at +1 and −0.09 eV at 0. HSE06 wasn't run in that cell, and its energies at those charges are given the same changes.", "As the Fermi level rises through the gap, the defect's charge goes from +2 to +1, then 0. (+2/+1) isn't settled, and came out 1.92 eV above the valence-band top and 0.31 eV below the conduction-band bottom. (+1/0) isn't settled, and came out 2.23 eV above the valence-band top and 0.00 eV below the conduction-band bottom. No negative state was found to be stable in the gap.", "Counting from the valence-band top, the study from r²SCAN's energies, in the same gap, has (+2/+1) at 2.01 eV; (+1/0) not settled.", "At a charge of +2, it has 4 Si at 2.18 Å, where C had 4 Si at 1.89 Å. At a charge of +1, with one unpaired electron, it has 4 Si at 2.20 Å, where C had 4 Si at 1.89 Å. At a charge of 0, it has 4 Si at 2.22 Å, where C had 4 Si at 1.89 Å.", "The defect's own relaxation in HSE06 gained 0.00 eV at +2, 0.00 eV at +1 and 0.00 eV at 0. At a charge of +1 and 0 a carrier has a wide orbital, which in so small a cell gains up to 0.18 eV too much by exchange with itself, so it may be bound that much less.", "The following capture's numbers are only for information, and aren't settled, since its level isn't. At a charge of +1 the defect can capture a hole from the valence-band top, which frees 1.92 eV. The atoms then move, by 0.3 amu^½ Å in mass-weighted distance, and give 0.13 eV to phonons, so the emission peaks at 1.79 eV. Of that relaxation, 0.07 eV is the correction for the cell's size, mostly for the ions' polarisation beyond it. The motion and its forces are only those within the cell. They relax too little within the cell for the phonons' energy to be told from noise, but by a classical estimate the band is 0.19 eV wide at half its height at 300 K. As it came, that energy is 80 meV, for a Huang–Rhys factor of 1.6, which is only for information. The two states' parabolas cross 6.3 eV up, which is the classical barrier to capture without light. Any error in HSE06's gap passes into these energies.", "No run was made at a negative charge, since the search stops where PBEsol shows no level of the defect's own for more electrons, so such a state isn't ruled out.", "The functionals r²SCAN and HSE06 agree that this defect can turn positive (a donor level), and that it is stable at a charge of +2, +1 and 0. A level counts here however deep it is, and needn't dope the crystal. Further charges may be stable in each. No level has a value in two of them. These results aren't independent: the hybrid starts from r²SCAN's structures and spins and tries no other charge, and r²SCAN takes HSE06's band edges. The defect wasn't calculated in DD-RSH-CAM.", "Across a series of dopants on C's site in this crystal, r²SCAN, HSE06 and DD-RSH-CAM only partly agree on the trend of the levels that all three give as values. Among 7 dopants, 14 pairs of those levels have the same charges and lie at least 5% of the gap apart in some functional, and all three put 10 of these pairs in the same order. That leaves out any level that one of them doesn't settle, on which they may agree less. On whether a dopant can turn positive, negative, both or neither anywhere in the gap, they agree for 7 of the 7 whose stable charges all three give."]}, "run_times": {"this_property": ["Our DFT code, r²SCAN single point (2 atoms, 432 k-points): 3 s on 4 vCPUs (AMD EPYC).", "Our DFT code, HSE06 single point with band energies (2 atoms, 432 k-points, bands at 1 k-point): 4 s on 16 vCPUs (AMD EPYC).", "Our DFT code, r²SCAN single point with band energies (2 atoms, 10×10×10 k-mesh, bands at 4 k-points): 3 s on 4 vCPUs (AMD EPYC).", "Our DFT code, r²SCAN DFPT Γ-point phonons, permittivity and Born charges with their ground state (2 atoms, 432 k-points, further k-points of its own for the field's response): 5 s on 4 vCPUs (AMD EPYC).", "pydefect, finite-size charge corrections, 13 runs: 2 to 3 s each on 4 vCPUs (AMD EPYC), summing to 32 s.", "Its runs, timed or not, include those on the perfect crystal, and the semilocal search for the defect's structures."]}}